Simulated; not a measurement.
{"material": "amorphous Si₆₄Mg₂₇Ca₉ oxynitride with 23% N", "nominal_atomic_percent": {"Ca": 3.64, "Mg": 10.93, "N": 13.69, "O": 45.84, "Si": 25.9}, "how_its_cells_were_made": "The learned potential PET-MAD-S 1.6 cooled 6 melts of about 102 atoms (starting temperature 3700 to 4200 K) at 80 to 92 K/ps, with its pressure corrected to DFT's, to 45% of their starting temperature, and then to 300 K in a few ps. VASP, in r²SCAN+rVV10 without spin, then relaxed each glass's atoms and volume at 0 K. Springs kept the hot anions from pairing. So fast a quench leaves more disorder than a real glass has, and the composition may really crystallise or unmix.", "cell": "Number 6 of 6. One cell's values scatter about the glass's.", "atoms_in_the_cell": {"Ca": 3, "Mg": 12, "N": 14, "O": 48, "Si": 27}, "structure": {"method": "A learned potential's quench, last relaxed in r²SCAN+rVV10 by our DFT code.", "cubic_cell_side_angstrom": 10.787, "positions_angstrom": {"Ca": [[10.76, 0.75, 10.66], [4.12, 5.67, 3.59], [2.51, 1.36, 6.03]], "Mg": [[4.08, 7.24, 8.52], [9.88, 5.26, 10.68], [10.08, 1.46, 6.94], [5.47, 2.21, 7.41], [6.22, 10.76, 0.92], [1.5, 4.33, 4.59], [4.16, 7.99, 0.62], [1.27, 6.09, 1.81], [6.05, 7.79, 4.63], [2.24, 2.9, 8.91], [9.24, 1.21, 3.83], [4.87, 10.18, 9.09]], "N": [[7.06, 9.89, 8.74], [0.06, 5.21, 8.79], [1.32, 8.07, 5.73], [4.36, 1.36, 4.67], [6.97, 10.04, 2.63], [7.11, 1.89, 8.5], [8.07, 4.7, 4.21], [7.33, 7.25, 2.92], [8.62, 10.23, 4.89], [5.08, 8.64, 7.43], [4.95, 3.24, 3.13], [10.61, 5.07, 5.86], [9.53, 2.07, 1.87], [8.82, 4.87, 1.62]], "O": [[8.62, 8.67, 0.84], [9.91, 8.92, 6.99], [5.96, 8.68, 0.77], [3.25, 4.74, 5.48], [0.47, 4.22, 1.02], [1.73, 7.15, 9.63], [3.95, 7.79, 4.38], [0.3, 9.19, 10.38], [7.52, 8.2, 6.35], [4.71, 3.78, 0.33], [3.3, 9.0, 9.83], [9.63, 7.51, 4.87], [2.15, 1.49, 10.16], [9.54, 2.52, 5.29], [2.06, 10.5, 1.1], [5.07, 5.48, 7.64], [7.15, 4.56, 9.17], [2.14, 2.62, 4.03], [0.09, 9.17, 2.11], [3.74, 3.24, 7.62], [5.79, 5.9, 4.98], [6.75, 2.47, 1.24], [4.61, 0.49, 7.38], [2.16, 9.65, 3.63], [2.64, 5.81, 7.71], [10.61, 6.88, 0.74], [5.87, 9.89, 5.18], [9.53, 0.65, 8.68], [4.35, 6.37, 10.29], [7.53, 5.28, 6.78], [8.86, 3.05, 10.28], [3.3, 1.73, 1.87], [4.55, 0.42, 10.77], [6.23, 5.1, 2.02], [7.99, 0.67, 10.78], [7.06, 1.42, 4.17], [0.63, 0.13, 6.22], [2.43, 7.95, 1.6], [1.48, 9.4, 8.13], [2.48, 4.6, 9.92], [3.22, 9.83, 5.86], [1.16, 6.21, 3.84], [6.88, 7.12, 8.64], [6.13, 3.33, 5.69], [3.09, 5.36, 1.62], [9.19, 3.44, 7.72], [10.58, 3.96, 3.51], [0.88, 2.95, 7.4]], "Si": [[3.55, 2.18, 3.4], [5.68, 3.64, 1.64], [0.29, 6.79, 5.1], [1.61, 5.7, 9.0], [3.71, 4.74, 6.99], [6.86, 4.83, 5.38], [8.27, 2.14, 0.75], [3.7, 5.06, 0.19], [9.56, 4.07, 4.78], [1.72, 9.28, 2.13], [10.05, 3.76, 1.97], [3.09, 0.87, 0.53], [7.94, 0.48, 9.02], [2.7, 8.67, 4.83], [5.7, 2.31, 4.41], [6.76, 8.55, 7.81], [4.75, 9.96, 6.41], [10.19, 8.4, 0.83], [7.1, 10.51, 4.2], [1.7, 8.76, 9.58], [7.72, 5.61, 2.64], [8.93, 8.78, 5.68], [0.65, 9.38, 6.73], [7.24, 8.54, 1.84], [8.04, 3.21, 8.85], [10.61, 4.25, 7.45], [6.66, 5.64, 8.08]]}}, "density": {"method": "The volume that VASP's r²SCAN+rVV10 gave after the learned potential's quench.", "known_error": "It was 4% from the measured density (root mean square) in 45 oxide glasses and dense films.", "g_per_cm3": 2.82}, "thermal_conductivity": {"method": "Calculated by the harmonic theory of Allen and Feldman, in r²SCAN+rVV10 without spin, by our plane-wave PAW DFT code. That relaxed the cell's atoms again at its volume, to 0.003 eV/Å, and found its force constants by perturbation theory, at 500 eV and Γ. They were interpolated to 4×4×4 wavevectors, with the long-ranged forces of the Born charges. A mode's diffusivity sums its couplings to the others by the heat flux, and we gave that sum's delta function a Gaussian's standard deviation of 1.4 meV, which is four spacings of the lower half of the modes. The modes have Bose–Einstein statistics, and the structure is frozen at every temperature. Anharmonicity, the long free paths of sound waves, any electrons' heat and a film's interfaces are left out.", "known_error": "It usually reads low, and it failed its check on films. For about 55 bulk oxide glasses at room temperature, it gave a median 0.8 of the measured value, and 0.65 to 1.1 for eight in ten. About a quarter of those were measured as diffusivities, which we multiplied by our own heat capacities. For 19 oxide and nitride films the median was 0.8 too, but that range was 0.5 to 1.6, and it predicted the changes between one laboratory's films no better than assuming none. In–Zn and In–Ga–Zn oxides read 0.45 to 0.75, and no oxide of Hf or Zr could be checked. Other temperatures are nearly unchecked, and the cold values can be much lower still, as Si₃N₄'s was at 100 K.", "at_300_k_w_per_m_k": 1.08, "along_x_y_and_z_at_300_k_w_per_m_k": [1.13, 1.02, 1.08], "by_temperature_w_per_m_k": {"100 K": 0.475, "150 K": 0.711, "200 K": 0.876, "250 K": 0.993, "300 K": 1.08, "400 K": 1.19, "500 K": 1.25, "600 K": 1.3}}, "dielectric_response": {"method": "Perturbation theory in r²SCAN+rVV10 by our DFT code, on a shifted 2×2×2 mesh, with the ions' part from the harmonic modes at Γ. One soft mode can dominate that part in a cell.", "known_error": "These weren't themselves checked against measurements. In 356 oxide cells both constants were a median 2% above those of a method in VASP, whose static constant erred by about 25% against measured oxides. That one was 1.6 to 1.8 times too high for five of nine films with much La or Zr, and only 0.4 to 0.6 of the four highest measured constants, those of Nb₂O₅, SrTa₂O₆, LaLuO₃ and a bismuth borate.", "electronic_dielectric_constant": 2.89, "static_dielectric_constant": 7.39, "mean_born_charges_e": {"Ca": 2.42, "Mg": 2.07, "N": -2.1, "O": -1.82, "Si": 3.14}}, "run_times": ["r²SCAN+rVV10 relaxation, perturbation theory with a field and Allen–Feldman sums in our DFT code (104 atoms): 438 s on 16 vCPUs (AMD EPYC)."]}